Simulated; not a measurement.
{"material": "amorphous Si₈₃Zr₁₇ oxynitride with 75% N", "family": "silicate glasses and oxynitrides", "design": {"base": "Si", "second": "Zr", "second_percent": 17, "third": null, "third_percent": 0, "fourth": null, "fourth_percent": 0, "nitrogen": 75}, "nominal_atomic_percent": {"N": 44.44, "O": 14.81, "Si": 33.81, "Zr": 6.93}, "method": "The learned potential PET-MAD-S 1.6 cooled 6 melts of about 102 atoms (starting temperature 3600 to 4200 K) at 80 to 92 K/ps, with its pressure corrected to DFT's, to 45% of their starting temperature, and then to 300 K in a few ps. r²SCAN+rVV10 then relaxed each glass's atoms and volume at 0 K. Springs kept the hot anions from pairing. So fast a quench leaves more disorder than a real glass has, and the composition may really crystallise or unmix. VASP then calculated the cells in r²SCAN+rVV10 at one k-point, without spin. A cell counts as relaxed if no force is over 0.15 eV/Å. A learned potential proposes how the ions follow a strain or a field, and directions in which it slides are pinned. That can leave one cell's modulus a fifth too high. The moduli are Voigt's averages, an upper bound. Neighbours are counted within 1.32 times the cation's usual distance to its three nearest anions, and their means are over the cations. The mean bond length averages each kind of bond's median. The formation energy is from the elements' crystals and molecules, whose runs had their own cutoff and k-meshes, with no correction. The electrons' responses are plain r²SCAN's. The spectrum is of independent electrons on a finer mesh, with the empty bands raised by HSE06's shift. Tauc's line is fitted where α is 30,000 to 200,000 per cm, and no gap is given where it ends well below the cells' lowest transitions. The index is at 633 nm, from ε∞ in a finite field, with that spectrum's dispersion.", "check_against_measurements": {"summary": "Against measurements on dense films and bulk glasses of oxides and oxynitrides, this method's mean error, and its root-mean-square error in a change, were: density 1% low and 5% (45 cases); Young's modulus 18% low and 21% (29 cases); index 1% high and 3% (34 cases); dielectric constant κ 3% low and 37% (76 cases); Tauc gap 13% low and 23% (31 cases, and 1 with no value). Over amorphous materials of all sorts, they were 1% high and 2% for 50 bond lengths, and 1% high and 13% for 53 coordination numbers. No formation energy or thermal conductivity was compared.", "properties": {"density": {"bar": "met", "least_change_taken_as_resolved": "12%"}, "Young's modulus": {"bar": "missed, with an error in a change of 21% (23% among films), against a bar of 11% and 64% for predicting no change", "least_change_taken_as_resolved": "26%"}, "refractive index": {"bar": "missed, with an error in a change of 4.1% among films, against a bar of 3.5% and 19% for predicting no change", "least_change_taken_as_resolved": "7%"}, "dielectric constant κ": {"bar": "missed, with an error in a change of 37% (45% among films), against a bar of 15% and 90% for predicting no change", "least_change_taken_as_resolved": "45%"}, "Tauc gap": {"bar": "missed, with an error in a change of 23%, against a bar of 9% and 39% for predicting no change", "least_change_taken_as_resolved": "26%"}, "mean bond length": {"bar": "missed, with an error in a change of 2.7% among films, against a bar of 2% and 22% for predicting no change", "least_change_taken_as_resolved": "4%"}, "mean coordination number": {"bar": "missed, with an error in a change of 13% (15% among films), against a bar of 10% and 69% for predicting no change", "least_change_taken_as_resolved": "17%"}}}, "density_g_per_cm3": {"mean": 3.432, "standard_error": 0.049, "cells": 6}, "youngs_modulus_gpa": {"mean": 190.167, "standard_error": 8.332, "cells": 6}, "refractive_index": {"mean": 2.071, "standard_error": 0.019, "cells": 4}, "static_dielectric_constant": {"mean": 10.353, "standard_error": 0.455, "cells": 4}, "tauc_gap_ev": {"mean": 3.398, "standard_error": 0.136, "cells": 4}, "mean_coordination": {"mean": 4.337, "standard_error": 0.041, "cells": 6}, "mean_bond_length_angstrom": {"mean": 1.827, "standard_error": 0.005, "cells": 6}, "formation_energy_ev_per_atom": {"mean": -1.577, "standard_error": 0.011, "cells": 6}, "reuss_lower_bound_on_youngs_modulus_gpa": 183.749, "neighbours": {"N": {"Si": {"number": 2.467, "median_distance_angstrom": 1.735}, "Zr": {"number": 0.717, "median_distance_angstrom": 2.208}}, "O": {"Si": {"number": 1.833, "median_distance_angstrom": 1.654}, "Zr": {"number": 0.544, "median_distance_angstrom": 2.143}}, "Si": {"N": {"number": 3.242, "median_distance_angstrom": 1.735}, "O": {"number": 0.797, "median_distance_angstrom": 1.654}}, "Zr": {"N": {"number": 4.643, "median_distance_angstrom": 2.208}, "O": {"number": 1.167, "median_distance_angstrom": 2.143}}}, "spectrum": {"note": "Near and below the gap it includes the defect states that so fast a quench leaves.", "photon_energy_ev": [2.4, 2.9, 3.4, 3.9, 4.4, 4.9, 5.4, 5.9, 6.4], "epsilon_2": [0.0, 0.0, 0.043, 0.271, 0.637, 1.175, 1.732, 2.071, 2.378]}, "notes_on_the_results": {"remarks": ["HSE06's highest filled and lowest empty levels at Γ, which may be a defect's, lie 3.29, 3.06, 3.18, 3.07 eV apart in the cells. It puts the six levels on each side of the gap 0.93 eV further apart, on average, than r²SCAN does.", "Tauc's line is fitted to the cells' mean r²SCAN spectrum of independent electrons, raised by that much, where α is 30,000 to 200,000 cm⁻¹. α first reaches 10,000 cm⁻¹ at 3.70 eV and 100,000 cm⁻¹ at 4.80 eV.", "The cells' own indices are 2.102, 2.042, 2.105, 2.034, and those cells' mean density is 3.410 g/cm³."]}, "run_times": ["melt and quench on the learned potential PET-MAD-S 1.6 (with VASP's single points, to correct its pressure), 6 runs (96 to 103 atoms): 3,158 to 8,153 s each on 4 vCPUs (AMD EPYC, Intel Xeon).", "r²SCAN+rVV10 relaxation in VASP, 6 runs (96 to 103 atoms): 211 to 403 s each on 16 vCPUs (AMD EPYC, Intel Xeon).", "r²SCAN response to a field in VASP, 4 runs (96 to 103 atoms): 657 to 2,074 s each on 16 vCPUs (AMD EPYC, Intel Xeon).", "r²SCAN+rVV10 force constants in VASP, 4 runs (96 to 103 atoms): 330 to 639 s each on 16 vCPUs (AMD EPYC, Intel Xeon).", "r²SCAN+rVV10 elastic constants in VASP, 6 runs (96 to 103 atoms): 476 to 1,659 s each on 16 vCPUs (AMD EPYC, Intel Xeon).", "HSE06 levels in VASP, 4 runs (96 to 103 atoms): 108 to 629 s each on 16 vCPUs (AMD EPYC, Intel Xeon).", "r²SCAN optical spectrum in VASP, 4 runs (96 to 103 atoms): 365 to 570 s each on 16 vCPUs (AMD EPYC, Intel Xeon)."]}